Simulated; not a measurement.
{"formula": "MgPdIr2O6", "space_group": "Cmmm", "property": "magnetic ordering temperature, exchange couplings and magnons", "method": {"name": "r²SCAN linear response, with a classical Monte Carlo", "program": "The DFT code and UppASD 6.0.2"}, "notes": ["These values belong to the calculated collinear order, which may well not be the real one, and another order would have others.", "The spins are turned slightly, with all the electrons free to relax, and the energy is mapped on E = −Σ J e·e over pairs of unit vectors, so a positive J favours parallel spins.", "The Curie–Weiss temperature is much rougher than an ordering temperature, and can have the wrong sign where couplings compete.", "A coupling's neighbours are the number of such pairs that an atom of its first site has, on average.", "An element's sites are numbered as they come in the structure.", "The values leave out spin–orbit coupling.", "The remaining notes are on the crystal's structure and ground state.", "Without a U, r²SCAN can turn an insulating oxide or halide with moments into a metal.", "The magnetic orders were compared without spin–orbit coupling, which is strong on Ir, and can change which is lowest.", "r²SCAN can give a metal moments that are too large, or that the real one lacks, and can choose the wrong order."], "caution": "Some of these results are doubtful; see the notes after them.", "values": {"curie_temperature_K": 159, "mean_field_temperature_K": 204, "curie_weiss_temperature_K": 204, "model_keeps_the_order": true, "magnon_bandwidth_meV": 216, "spin_wave_stiffness_meV_Å2": 426, "exchange_stiffness_pJ_per_m": 2.6, "mean_spins_with_what_they_induce_μB": {"Ir": 0.85}, "chief_couplings": [{"pair": "Ir–Ir", "distance_Å": 3.18, "neighbours": 2, "J_meV": 9.6}, {"pair": "Ir–Ir", "distance_Å": 3.54, "neighbours": 2, "J_meV": 7.8}, {"pair": "Ir–Ir", "distance_Å": 4.76, "neighbours": 4, "J_meV": 1.2}, {"pair": "Ir–Ir", "distance_Å": 6.09, "neighbours": 2, "J_meV": 2.0}, {"pair": "Ir–Ir", "distance_Å": 6.09, "neighbours": 2, "J_meV": 0.0}, {"pair": "Ir–Ir", "distance_Å": 6.87, "neighbours": 4, "J_meV": 1.2}, {"pair": "Ir–Ir", "distance_Å": 6.87, "neighbours": 4, "J_meV": 0.1}, {"pair": "Ir–Ir", "distance_Å": 7.27, "neighbours": 4, "J_meV": 1.0}, {"pair": "Ir–Ir", "distance_Å": 9.53, "neighbours": 2, "J_meV": 1.6}]}, "structure": {"cell": {"a": 7.082, "b": 9.921, "c": 3.177}, "sites": [["Mg", "2a", 0, 0, 0], ["Pd", "2b", 0.5, 0, 0], ["Ir", "4f", 0.25, 0.25, 0.5], ["O", "4j", 0, 0.1515, 0.5], ["O", "8p", 0.2057, 0.3674, 0]], "relaxed_in": "r²SCAN", "starting_structure": "a calculated one from the Open Quantum Materials Database"}, "ground_state": {"method": "r²SCAN", "program": "dft", "energy_above_hull_meV_per_atom": 91, "magnetic_order": "ferromagnetic"}, "notes_on_the_results": {"notes": ["An oxide or a halide without a gap is often a false metal, whose couplings can be far from the real crystal's.", "In this calculation it is a metal. The moment on O1 (0.12 μB) counts as induced, and not as a spin. Induced moments are by Hirshfeld's partitioning.", "All of one atom's couplings add up to: Ir +52.8 meV. The model fades them out between 12 and 24 Å, and each sum is of the faded ones, though the chief couplings are given whole.", "In the model this order is stable against every small turn, so no spiral, canting or other order lies lower.", "Moments this small change their size as they turn, which the model leaves out, so the temperatures may be wrong by a factor of two or more.", "The magnons are from linear spin-wave theory without anisotropy. Their stiffness is the geometric mean of three principal values that run from 290 to 670 meV Å². The higher magnons would be broadened by the electrons' spin flips. The model holds these small moments at a fixed size, so its magnons may be far off.", "The response is on a k-mesh of 1,024 points, with a smearing of 0.1 eV.", "A metal's distant couplings converge slowly. In our test on 142 metals of up to 16 atoms, by the force theorem, a k-mesh 1.5 times as fine, with the couplings faded out by 36 Å, changed the mean-field temperature by a median 1%. It changed those stiffnesses and magnon speeds that we would give as values by a median 3%, and one in ten by over 14%, and it reversed the order's stability against small turns in 9 of the metals.", "The remaining notes are on the crystal's structure and ground state.", "The gap with spin–orbit coupling isn't given, since it didn't pass our checks."]}, "run_times": {"this_property": ["r²SCAN single point (10 atoms, 144 k-points, spin-polarised, light settings): 8 s on 4 vCPUs (AMD EPYC).", "r²SCAN single point with exchange couplings (10 atoms, 1,024 k-points, spin-polarised): 14 min on 8 vCPUs (Intel Xeon).", "UppASD, classical Heisenberg Monte Carlo temperature scan with the model's ground state and spin waves (2 spins and 1,042 couplings per cell, supercells of some thousands of spins): 7.0 min on 2 vCPUs (AMD EPYC).", "Together these used 2.2 vCPU-hours."]}}